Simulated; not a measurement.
{"formula": "Ba3Ag2Au3", "space_group": "Cmcm", "property": "electric field gradients and quadrupole couplings", "method": {"name": "r²SCAN", "program": "dft", "known_error": "These runs use's own PAW data, which differ from the ground state's."}, "notes": ["The gradients are for atoms at rest. Vzz is the tensor's principal value of largest size. A coupling is the size of eQVzz/h, for the isotope's tabulated quadrupole moment Q (Stone, IAEA, INDC(NDS)-0833, 2021). A site's number counts its element's sites in the structure's order.", "Spin–orbit coupling is left out, which can move the gradients at and beside Au. In our tests it moved some heavy elements' by next to nothing, and Bi's in Bi₂Se₃ by over half."], "caution": "Some of these results are doubtful; see the notes after them.", "values": {"sites": {"Ba1": {"Vzz_1e21_V_per_m2": -4.14, "asymmetry": 0.78, "isotope": "137Ba", "quadrupole_coupling_size_MHz": 23.7, "highest_NQR_line_MHz": 13.0}, "Ba2": {"Vzz_1e21_V_per_m2": 2.58, "asymmetry": 0.24, "isotope": "137Ba", "quadrupole_coupling_size_MHz": 14.7, "highest_NQR_line_MHz": 7.42}, "Ag": {"Vzz_1e21_V_per_m2": 9.46, "asymmetry": 0.1}, "Au1": {"Vzz_1e21_V_per_m2": -15.1, "asymmetry": 0.88, "Vzz_axis": "along c", "isotope": "197Au", "quadrupole_coupling_size_MHz": 199, "highest_NQR_line_MHz": 112}, "Au2": {"Vzz_1e21_V_per_m2": 24.4, "asymmetry": 0.08, "Vzz_axis": "at 85° to its shortest bond (to Ag)", "isotope": "197Au", "quadrupole_coupling_size_MHz": 323, "highest_NQR_line_MHz": 162}}}, "structure": {"cell": {"a": 4.793, "b": 11.913, "c": 16.916}, "sites": [["Ba", "4c", 0, 0.1075, 0.25], ["Ba", "8f", 0, 0.3845, 0.0933], ["Ag", "8f", 0, 0.3187, 0.612], ["Au", "4c", 0, 0.8185, 0.25], ["Au", "8f", 0, 0.0959, 0.0498]], "relaxed_in": "r²SCAN", "starting_structure": "a calculated one from the Alexandria database"}, "ground_state": {"method": "r²SCAN", "program": "dft", "energy_above_hull_meV_per_atom": 16, "magnetic_order": "none"}, "notes_on_the_results": {"notes": ["By Löwdin's projections in the DFT code, Au1's d orbitals hold 9.75 electrons, and dxy + dx²−y² − (dxz + dyz)/2 − dz² is 0.00, with z along the axis of Vzz; Au2's d orbitals hold 9.75 electrons, and dxy + dx²−y² − (dxz + dyz)/2 − dz² is 0.00, with z along the axis of Vzz. These counts move charge from anions to cations, so they compare only between sites with like neighbours, and to about 0.03 electron. A positive imbalance makes Vzz more positive, but uneven p orbitals, which aren't counted, often outweigh it.", "The gradient at Au1 and Au2 is less sure than the known error says. Those of linear gold(I) were 11 to 38% too small, and those of square-planar gold(III) up to 1.9 mm/s off, most of all where the measured one is near zero.", "At Ba1, Ba2 and Ag, a coarser mesh of k-points may change the gradient by up to a quarter, or by 0.04 × 10²¹ V/m² where it is small.", "Where the asymmetry is near 1, Vzz's sign and axis say little."]}, "run_times": {"this_property": ["r²SCAN single point with electric field gradients (16 atoms, 480 k-points): 3.5 min on 4 vCPUs (Intel Xeon).", "r²SCAN single point with electric field gradients on a coarser k-mesh as a check (16 atoms, 216 k-points): 69 s on 4 vCPUs (Intel Xeon).", "r²SCAN single point (16 atoms, 216 k-points): 58 s on 16 vCPUs (Intel Xeon).", "Together these used 34 vCPU-minutes."]}}